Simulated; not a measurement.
{"formula": "TeO2", "space_group": "Fdd2", "property": "point defect", "of": {"defect": "O vacancy"}, "method": {"name": "HSE06 supercell at one k-point, with the atoms held where r²SCAN left them after a search in PBEsol, and corrected for its size", "program": "VASP 6.6.1, with our DFT code for the band gap and the permittivities, and pydefect 0.10.1 for the correction", "known_error": "Seven anion vacancies' levels were 0.5 eV from measured ones on average."}, "notes": ["Charges from +2 to −4 were calculated, in a supercell of 54 atoms whose images lie 10.0 Å apart. There, at one mean-value k-point, away from Γ, VASP relaxed 21 defect structures with PBEsol, and then, with r²SCAN, the best at each charge that the defect held. A relaxation stops, often at its first step in the second functional, once it is predicted to gain under 4 meV more in the first or 8 meV in the second, and that gain is counted. One that runs out of steps may have up to 50 meV left. The size correction (after Kumagai and Oba) uses a static permittivity of 5 to 28 by axis.", "Only the nearest neighbours are listed, so longer bonds may be left out.", "The remaining notes are on the crystal's structure and ground state.", "The gap in r²SCAN is typically 20 to 30% too narrow, by our tests."], "caution": "Some of these results are doubtful; see the notes after them.", "structure": {"cell": {"a": 8.207, "b": 10.389, "c": 4.496}, "sites": [["Te", "8a", 0, 0, 0], ["O", "16b", 0.1015, 0.1879, 0.9641]], "relaxed_in": "r²SCAN", "starting_structure": "a calculated one from the Alexandria database"}, "values": {"host_band_gap_eV": 4.4, "stable_charges": [2, 0], "further_charges_may_be_stable": true, "transition_levels": [{"charges": "+2/0", "above_valence_band_eV": 1.92, "below_conduction_band_eV": 2.48}]}, "ground_state": {"method": "r²SCAN", "program": "our DFT code", "energy_above_hull_meV_per_atom": 15, "magnetic_order": "none"}, "notes_on_the_results": {"notes": ["VASP then ran HSE06 on seven of the defect's structures and on the perfect cell, with the atoms held. Those are the states that were stable in r²SCAN or might become so, and the hybrid hasn't tested any other charge. The valence-band top is the perfect cell's highest level, moved by r²SCAN's step from its k-point to the true top, and the gap of 4.4 eV is HSE06's by our DFT code. These values leave out spin–orbit coupling, which narrows the ground state's gap by 0.04 eV.", "The study in r²SCAN has these doubts. A charge more negative than −2 would be unusual for this defect, and isn't counted. Whether a charge more negative than 0 is stable isn't known, since that turns on an energy that this method can't give. The hybrid ran only on its structures, so a level beside a charge of −4 isn't settled here either.", "As the Fermi level rises through the gap, the defect's charge seems to go from +2 to 0, then −4. (+2/0) lies 1.92 eV above the valence-band top and 2.48 eV below the conduction-band bottom. It takes more than one electron at once, but there the charge +1 lies 0.02 eV higher, so near that a negative U isn't shown. (0/−4) isn't settled, and came out 2.99 eV above the valence-band top and 1.41 eV below the conduction-band bottom. It takes more than one electron at once (negative U), and there the charge −1 lies 0.63 eV higher, −2 lies 0.39 eV higher and −3 lies 0.68 eV higher.", "Counting from the valence-band top, the study from r²SCAN's energies, in the same gap, has (+2/+1) at 1.83 eV; (+1/0) at 1.87 eV; (0/−4) at 2.96 eV. Not all of that study's levels are settled.", "At a charge of +2, one Te atom nearby moves 1.1 Å away from the site, and then has 3 O at 1.86 to 2.15 Å. At a charge of 0, its 2 nearest Te (at first 1.89 to 2.13 Å away) move about 0.1 Å inwards. At a charge of −4, one O atom nearby moves 1.4 Å away from the site, and then has 2 Te at 1.87 to 2.22 Å, while one other O atom moves 0.9 Å away from the site.", "At a charge of −4, HSE06 leaves a force of 0.8 eV/Å, net of any in the perfect cell, on an atom, so that state might gain up to some tenths of an eV by relaxing.", "At a charge of −2 and −4 at least one starting structure didn't settle, or rearranged the whole cell, and is left out. At a charge of −4 the defect has more electrons than its kind usually holds. The extra electrons may be trapped on the host's atoms beside it, and no run shows whether they would be lower if trapped far away.", "HSE06 often makes so wide a gap too narrow, by a few tenths of an eV or, in the widest, by over 2 eV, so levels may lie further from one edge or both than is given, and one just inside the true gap may be missed.", "The remaining notes are on the crystal's structure and ground state.", "The crystal lies 15 meV per atom above another structure of this formula, a measured one (COD 1520934) in space group P2_12_12_1.", "Another structure of this formula, a measured one (COD 1530871) in space group P4_32_12, lies 14 meV per atom below the crystal."]}, "run_times": {"this_property": ["Our DFT code, r²SCAN single point (6 atoms, 5×5×5 k-mesh): 5 s on 4 vCPUs (AMD EPYC).", "Our DFT code, HSE06 single point with band energies (6 atoms, 75 k-points, bands at 3 k-points): 23 s on 16 vCPUs (AMD EPYC).", "Our DFT code, r²SCAN single point with band energies (6 atoms, 7×7×7 k-mesh, bands at 4 k-points): 8 s on 4 vCPUs (AMD EPYC).", "Our DFT code, r²SCAN DFPT Γ-point phonons, permittivity and Born charges with their ground state (6 atoms, 5×5×5 k-mesh, further k-points of its own for the field's response): 11 s on 16 vCPUs (AMD EPYC).", "pydefect, finite-size charge corrections, 28 runs: 2 to 3 s each on 4 vCPUs, summing to 73 s.", "Its runs, timed or not, include those on the perfect crystal, and the semilocal search for the defect's structures."]}}